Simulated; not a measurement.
{"formula": "Hf3AlN", "space_group": "Cmcm", "property": "thermal expansion", "method": {"name": "the quasi-harmonic approximation to first order (Grüneisen's relation), by finite displacements in r²SCAN", "program": "The DFT code for the forces and stresses, with our own scripts for the phonons and their sums", "known_error": "In our test of r²SCAN on 24 metals, mostly elements, the mean coefficient near 300 K was typically 10% from the measured one, and nine in ten were within 27%, while along an axis r²SCAN and PBEsol differed by up to 7 × 10⁻⁶/K in seven metals, and by 17 in a layered one."}, "notes": ["The phonons are frozen waves at 2 special wavevectors, in supercells of up to 40 atoms, with the crystal pulled and pushed by up to 0.8%.", "The modes and the stiffness are kept as at 0 K, so above 300 K a real crystal's coefficient usually rises further than these do.", "The full quasi-harmonic approximation, which lets the crystal soften as it swells and here, as a simplification, takes each frequency as a straight line in the strain, is no surer than the first order.", "In our test, a finer set of wavevectors typically moved the Grüneisen parameter of a group of modes by under 0.1, but by up to 0.4, and its mean frequency by up to 6%.", "The listed modes are at the volume of 0 K, and their Grüneisen parameters are for pressure from all sides. A single mode's is less sure than a group's, above all at a low frequency.", "In a metal the axes are much less sure than their mean.", "Left out are defects, melting and other changes of phase, and any anharmonicity beyond the modes' shift with strain.", "A mean coefficient is over the directions, and at one temperature unless a range is named. The bulk moduli are Reuss's bound. Those at 0 and 300 K are the static lattice's at those temperatures' volumes, so they have only the softening that comes from swelling. The modes are grouped by frequency, and their Grüneisen parameters are weighted by heat capacity. Those, the thermal pressures and any compliances are at the volume of 0 K with zero-point motion, and the mean coefficient is the thermal pressure over three times the modulus there.", "Wavevectors q are in the reciprocal axes of the conventional cell.", "The values leave out spin–orbit coupling."], "structure": {"cell": {"a": 3.308, "b": 11.345, "c": 8.856}, "sites": [["Hf", "4c", 0, 0.0434, 0.25], ["Hf", "8f", 0, 0.3714, 0.0421], ["Al", "4c", 0, 0.7468, 0.25], ["N", "4a", 0, 0, 0]], "relaxed_in": "r²SCAN", "starting_structure": "a calculated one from the Materials Project"}, "values": {"mean_linear_expansion_at_300_K_1e-6_per_K": 6.8, "expansion_by_axis_at_300_K_1e-6_per_K": {"a": 4.2, "b": 9.6, "c": 6.8}, "thermal_pressure_by_axis_at_300_K_MPa_per_K": {"a": 3.0, "b": 3.5, "c": 3.3}, "compliances_at_0_K_per_TPa": {"S11": 4.23, "S22": 5.13, "S33": 4.27, "S12": -1.41, "S13": -1.02, "S23": -1.25}, "mean_linear_expansion_by_temperature_1e-6_per_K": {"100 K": 4.0, "200 K": 6.0, "300 K": 6.8, "400 K": 7.3, "500 K": 7.5, "700 K": 7.7, "1000 K": 7.8, "1300 K": 7.9}, "mean_linear_expansion_from_300_to_1000_K_1e-6_per_K": 7.6, "fully_quasi_harmonic_expansion_at_300_K_1e-6_per_K": 7.1, "mean_gruneisen_parameter_at_300_K": 1.48, "mean_frequency_by_third_of_the_modes_cm-1": {"lowest": 100, "middle": 176, "highest": 422}, "gruneisen_parameter_by_third_of_the_modes": {"lowest": 1.5, "middle": 1.4, "highest": 1.6}, "part_of_mean_expansion_by_third_of_the_modes_1e-6_per_K": {"lowest": 2.6, "middle": 2.2, "highest": 2.0}, "thermal_pressure_at_300_K_MPa_per_K": 3.3, "zero_point_swelling_percent_of_volume": 0.4, "volume_at_300_K_Å3_per_atom": 16.75, "density_at_300_K_g_per_cm3": 11.43, "static_bulk_modulus_GPa": 162, "bulk_modulus_at_0_K_GPa": 159, "bulk_modulus_at_300_K_GPa": 157, "heat_capacity_at_constant_pressure_at_300_K_J_per_K_mol_atoms": 22.4, "specific_heat_at_300_K_J_per_g_K": 0.194, "electrons_part_of_heat_capacity_J_per_K_mol_atoms": 0.3, "calculated_wavevectors": [{"at": "q = (0, 1/2, 0)", "percent_of_zone": 50.0, "modes_as_cm-1_and_gruneisen_parameter": [[42, 1.0], [50, 1.5], [60, 2.1], [91, 1.6], [98, 1.6], [102, 1.1], [104, 1.2], [110, 1.7], [116, 1.3], [120, 1.9], [122, 2.0], [129, 1.0], [134, 1.6], [139, 1.3], [150, 1.0], [154, 1.3], [161, 1.6], [178, 1.48], [275, 1.62], [275, 1.6], [312, 1.67], [319, 1.59], [322, 1.64], [330, 1.64], [454, 1.62], [465, 1.61], [473, 1.48], [515, 1.64], [519, 1.43], [524, 1.44]]}, {"at": "q = (1/2, 0, 0)", "percent_of_zone": 50.0, "modes_as_cm-1_and_gruneisen_parameter": [[81, 1.1], [94, 1.1], [109, 1.6], [111, 1.3], [115, 1.5], [115, 1.9], [118, 1.9], [122, 1.6], [124, 1.6], [131, 1.5], [135, 1.4], [142, 1.1], [145, 1.2], [159, 1.3], [160, 1.3], [163, 1.4], [164, 1.1], [189, 1.4], [269, 1.82], [273, 1.77], [311, 1.61], [312, 1.61], [312, 1.73], [312, 1.71], [460, 1.67], [480, 1.4], [494, 1.31], [508, 1.71], [510, 1.61], [516, 1.59]]}]}, "measured": ["Measured on Hf3AlN (phase not stated): bulk modulus 149 GPa (ceramic).", "Measured on Hf3AlN (phase not stated): density 11.2 g/cm³ (ceramic).", "Measured on Hf3AlN (phase not stated): heat capacity 124 J/(mol K) (ceramic, 298 K)."], "ground_state": {"method": "r²SCAN", "program": "dft", "energy_above_hull_meV_per_atom": 0, "magnetic_order": "none"}, "notes_on_the_results": {"notes": ["The wavevectors were chosen by the learned potentials PET-OMAD and PET-MAD, which give 7.5 and 8.9 × 10⁻⁶/K for the mean coefficient at 300 K, on structures that the potentials relaxed and DFT didn't. In our tests such a set typically missed a denser one's mean coefficient by 1%, and one time in ten by 4%, and an axis by three times as much.", "No mode at these wavevectors has a negative Grüneisen parameter.", "In DFT the crystal has no imaginary mode at the wavevectors that were calculated for these numbers, near the volume that zero-point motion gives it. The electrons are smeared by 0.25 eV, which can hide an instability that comes from states near the Fermi level. The crystal is stable throughout the zone in the learned potentials PET-OMAD, PET-MAD and PET-OMat, on structures that the potentials relaxed and DFT didn't.", "A separate calculation of its harmonic spectrum, by frozen waves, found no imaginary mode at its own wavevectors."]}, "run_times": {"this_property": ["The learned potential PET-OMAD, relaxation, and quasi-harmonic phonons in supercells (10-atom unit cell): 1.9 min on 4 vCPUs (AMD EPYC).", "The learned potential PET-MAD, relaxation, and quasi-harmonic phonons in supercells (10-atom unit cell): 2.5 min on 4 vCPUs (AMD EPYC).", "The learned potential PET-OMat, relaxation, and quasi-harmonic phonons in supercells (10-atom unit cell): 1.8 min on 4 vCPUs (AMD EPYC).", "r²SCAN single point, 24 runs (10 atoms, 432 k-points): 27 to 45 s each on 4 vCPUs, summing to 15 min.", "r²SCAN single point, 60 runs (40 atoms): from 39 s (40 k-points) to 2.1 min (48 k-points) on 16 vCPUs, summing to 69 min.", "Together these used 20 vCPU-hours."]}}